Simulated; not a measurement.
{"formula": "La6IrCl11", "space_group": "C2/m", "property": "refractive index and optical absorption", "method": {"name": "r²SCAN+rVV10 by independent particles, moved to HSE06's gap, without excitons, local fields, phonons or spin–orbit coupling", "program": "dft", "known_error": "In our tests on 54 crystals with direct gaps over 1.2 eV, it missed the refractive index measured below the gap by 3% on average, while Abbe numbers were about a quarter too high, and absorption near the edge was often only half the measured."}, "notes": ["If p, d or f levels of Ir form a band edge, spin–orbit coupling mixes them, which can brighten a weak or forbidden transition, though not one that parity forbids, and can shrink the spread between polarisations. r²SCAN+rVV10 misplaces the f levels of La, so the transitions from or to them are unreliable.", "The onsets share the error of HSE06's gap. We have no test on such crystals, and in our tests on nine compounds of Pd, Pt or Ir without moments, none an oxide, fluoride or chloride, HSE06 missed the measured gap by 0.3 eV on average, either way.", "Coordinates of k are in the reciprocal axes of the conventional cell."], "caution": "The crystal's structure or ground state is in some doubt; see the notes after the results.", "values": {"refractive_index_at_long_wavelengths": 2.41, "electronic_permittivity": 5.8, "refractive_index_at_589_nm": 2.09, "refractive_index_at_589_nm_by_polarisation": {"along c": 1.52, "along b": 2.27, "perpendicular to the bc plane": 2.39}, "birefringence_at_long_wavelengths": 0.272, "birefringence_at_589_nm": 0.869, "abbe_number": null, "onset_of_direct_absorption_at_1_per_μm_eV": 1.49, "onset_above_band_gap_eV": 0.17, "onset_of_direct_absorption_at_10_per_μm_eV": 1.57, "direct_absorption_at_589_nm_per_μm": 13, "efficiency_of_an_ideal_solar_cell_0.5_μm_thick_by_direct_absorption_percent": 28.1}, "structure": {"cell": {"a": 10.432, "b": 12.922, "c": 7.434, "beta": 94.76}, "sites": [["La", "4i", 0.1938, 0, 0.2372], ["La", "8j", 0.139, 0.1565, 0.769], ["Ir", "2a", 0, 0, 0], ["Cl", "2c", 0, 0, 0.5], ["Cl", "4i", 0.3103, 0, 0.6326], ["Cl", "8j", 0.1235, 0.2187, 0.3628], ["Cl", "8j", 0.1507, 0.356, 0.946]], "relaxed_in": "r²SCAN+rVV10", "starting_structure": "a guess, made by putting other elements into another crystal's structure, and relaxing or resizing it with learned potentials"}, "ground_state": {"method": "r²SCAN+rVV10", "program": "dft", "energy_above_hull_meV_per_atom": 0, "magnetic_order": "none"}, "notes_on_the_results": {"notes": ["Every transition is moved up by 0.53 eV, which makes the least direct gap 1.42 eV, as in HSE06. The band gap in HSE06 is 1.32 eV, and without phonons nothing is absorbed between the two.", "The transition across r²SCAN+rVV10's least direct gap, at the zone-boundary point k = (0, 1, 0.5), is forbidden or nearly so: its Kane energy 2|p|²/m is under 0.01 eV. No transition at that point up to 3.0 eV higher has a mean Kane energy of 1 eV.", "Some polarisation reaches 1 per μm at 1.47 eV, and at 1.72 eV all of them do, a spread of 0.25 eV. The first polarisation lies at 12° from c and the last nearly perpendicular to the bc plane, 84° apart.", "Up to 8 eV, the mean ε₂, smoothed by 0.1 eV, has peaks of 3.8 at 1.9 eV, 3.0 at 2.6 eV, 4.5 at 4.9 eV and 4.7 at 6.8 eV.", "Light of 589 nm lies above the direct gap, so the index there is the real part of a complex one, which we haven't tested and which can change fast with the wavelength. The mean index doesn't rise from 656 nm to 486, where it is 2.63 and 2.40, so it has no Abbe number.", "Sunlight (AM1.5G) offers 35.5 mA/cm² above the band gap of 1.32 eV, of which a film 500 nm thick on a mirror, with no reflection at its front, absorbs 30.0 by direct transitions. With only the radiative loss of a perfect absorber with that gap, a film's efficiency would be 28.1%.", "The remaining notes are on the crystal's structure and ground state.", "In our tests on compounds of Rh, Ir, Pd, Pt or Au with oxygen or a halogen, so narrow a gap in r²SCAN+rVV10 was typically 45 to 65% narrower than HSE06's, which may itself be too wide."]}, "run_times": {"this_property": ["HSE06 single point with band energies (18 atoms, 36 k-points, bands at 6 k-points): 50 s on 32 vCPUs (Intel Xeon).", "HSE06 single point (18 atoms, 36 k-points): 17 s on 32 vCPUs (Intel Xeon).", "r²SCAN+rVV10 single point with independent-particle optics (18 atoms, 75 k-points, 246 bands, k·p interpolation between the k-points): 85 s on 16 vCPUs (Intel Xeon).", "r²SCAN+rVV10 single point with independent-particle optics (18 atoms, 75 k-points, 1 k-point for the optics, 105 empty bands): 27 s on 16 vCPUs (Intel Xeon).", "Together these used 66 vCPU-minutes."]}}